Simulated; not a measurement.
{"formula": "YIn2Al", "space_group": "P4/mmm", "property": "Bader charges", "method": {"name": "r²SCAN, with Bader's analysis of the density", "program": "our DFT code", "known_error": "In our tests on over 100 crystals, our DFT code's and VASP's mean charges of an element differed by 0.01 e in the median, and by about 0.3 e at most, in perchlorates, where our DFT code's match a calculation with all the electrons."}, "notes": ["A Bader charge is not an oxidation state: in a salt it's usually smaller, and in an alloy it also counts how the atoms share the space.", "Our own script averages the atoms' charges, and gives any maximum of the density on a bond between two like atoms of a non-metal or metalloid to those atoms.", "Electrons between the atoms, as in an electride, count as an atom's unless the density has a maximum there."], "values": {"mean_charges_e": {"Y": 1.41, "In": -0.57, "Al": -0.28}, "mean_basin_volumes_Å3": {"Y": 16.6, "In": 26.1, "Al": 22.1}}, "structure": {"cell": {"a": 4.477, "c": 4.532}, "sites": [["Y", "1a", 0, 0, 0], ["In", "2e", 0, 0.5, 0.5], ["Al", "1c", 0.5, 0.5, 0]], "relaxed_in": "r²SCAN", "starting_structure": "a calculated one from the Alexandria database"}, "ground_state": {"method": "r²SCAN", "program": "our DFT code", "energy_above_hull_meV_per_atom": 55, "magnetic_order": "none"}, "run_times": {"this_property": ["Our DFT code, r²SCAN single point with Bader charges (4 atoms, 2,304 k-points): 13 s on 4 vCPUs (AMD EPYC)."]}}